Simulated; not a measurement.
{"step": "Ru(dmbd)(CO)3* → Ru(CO)3* + dmbd*", "abbreviations": {"dmbd": "2,3-dimethylbutadiene, C6H10"}, "face": "Ru(10-15)", "about": "Part of a network of reactions for the thermal atomic layer deposition of Ru on itself. The slab was cut from the crystal at rev-vdW-DF2's lattice (a = 2.711, c = 4.276 Å), and is 7.2 Å thick, with its lowest 50% of atoms held. It has narrow (0001) terraces, between steps of both close-packed sorts. In rev-vdW-DF2's tests of this slab with Cl, CO and an adatom, a finer k-mesh than the energies' moved an energy of adsorption by up to 0.01 eV (0.6%), a wider cell (where the site was the same) by 0.01 eV (0.6%), and more held layers by 0.13 eV (7.0%), where the percentages are of those energies' mean size.", "method": "Plane-wave PAW DFT in our DFT code. rev-vdW-DF2 made the structures and vibrations, from starts that learned potentials proposed, and r²SCAN+rVV10, optB88-vdW and RPBE are single points on those structures. optB88-vdW is close kin to rev-vdW-DF2, so their agreement shows little, and RPBE has no dispersion, so it binds large fragments too weakly. A star marks what is adsorbed. Each fragment is alone in its cell on a clean face, where a film that grows is crowded and rough. Energies are electronic, with no zero-point energy unless they say so. The slab is Ru100, with its lowest 50 atoms held, in a cell of 1.69 nm² by 25 Å, with a dipole correction. Its k-mesh is 2×2 shifted for structures and 2×2 shifted for energies, which are extrapolated from a Gaussian smearing of 0.2 eV. Each energy had a search for lower electronic states. rev-vdW-DF2's also tested for a magnet, and the other methods have spin only where it found one. Wavenumbers are with the slab held still, so by the reduced mass the stretch of a bond to one of its atoms is too low, by up to about half where that atom is much the lighter. Reactants and products are each at their lowest found, and apart, from runs that aren't among those timed here. For a metal complex that any cycle doses, a whole silane, H2, O2, O3 and N2O, that is only among the forms in which it lands from the gas. Free molecules and solids were relaxed in rev-vdW-DF2 too, in cells and meshes of their own, and each method has one cutoff for them and the slab. Atoms count as bonded within 1.22 times the sum of their covalent radii plus 0.1 Å, and hollows of different stacking aren't told apart.", "search": "The learned potential PET-MAD began 64 scans, and refined the lowest. Another learned potential climbed from 32 copies of the lowest tops. A second search began from a low pose of Ru(dmbd)(CO)3* that DFT had relaxed. DFT tried 2 of the lowest paths, and a lower one may exist. Moves between sites and conformers are taken to be faster than the step. One calculator jumped between all these structures, which is the likely cause of any warning on its trajectory's energy.", "known_errors": ["Against 15 barriers of small molecules on Ru, Rh, Ir and NiAl, derived from measurements (three are those of functionals that match molecular beams, one of them RPBE), the mean absolute error was 0.41 eV (46% of the mean size) in rev-vdW-DF2, 0.50 (55%) in r²SCAN+rVV10, 0.35 (39%) in optB88-vdW and 0.16 (18%) in RPBE. On average rev-vdW-DF2 put the 7 from the gas 0.56 eV (77%) too low, the 5 splittings on the surface 0.29 eV (31%) too low and the 3 recombinations 0.28 eV (22%) too high. In rev-vdW-DF2, 29 differences between them of over 0.2 eV (0.87 on average) were 58% off, and 86% had the right sign. So rev-vdW-DF2 missed our pass mark (0.2 eV and 25%, with differences under 50% off and 85% right in sign). RPBE met it. Trends between faces are barely tested. No measured case had a halogen, a precursor or a large ligand, or was on Mo or a silicide.", "In all 26 whole reactions that were checked against tabulated enthalpies (of metal halides, carbonyls and RuO₄), all four methods put the way from the gaseous precursor to the film too far uphill, by a mean 1.6 to 1.9 eV a molecule (47% to 57% of the mean size). Their spread doesn't show this error, and how it's shared among the steps is unknown.", "A random 162 steps were searched again on PET-MAD alone, about three times as hard and from another seed. In rev-vdW-DF2 its top was over 0.1 eV lower (about 14% of a typical barrier) in 24, and that much higher in 11. Only 10 of the lower ones were converged saddles that lead to the products, and those were at most 0.5 eV lower.", "As a test of the program alone, VASP made r²SCAN+rVV10 single points on the same structures for 1099 steps of smaller fragments without spin. Its barriers differed from our DFT code's by a mean 0.004 eV (0.6% of their mean size), and by at most 0.03."], "outcome": "The top is a saddle that was converged on DFT's forces, with a negative curvature along its mode. DFT relaxations from its two sides gave the structures before and after it. Those could stop at 0.05 eV/Å, so either may be a shelf and no true minimum. It's the highest point of a path of several stages, not all of which DFT followed. This stage only stretches the bond past its limit, and the step then ends over a later saddle, 0.01 eV lower in rev-vdW-DF2.", "top_above_the_reactants_eV": {"rev-vdW-DF2": 0.56, "r²SCAN+rVV10": 0.55, "optB88-vdW": 0.58, "RPBE": 0.59, "range": "0.04 eV, 7% of their mean size (0.03 eV without RPBE)"}, "top_above_the_free_molecule_eV": {"rev-vdW-DF2": -4.29, "r²SCAN+rVV10": -5.05, "optB88-vdW": -4.09, "RPBE": -1.3, "range": "3.75 eV, 102% of their mean size (0.96 eV without RPBE)", "signs": "agree"}, "reaction_energy_eV": {"rev-vdW-DF2": -0.94, "r²SCAN+rVV10": -0.98, "optB88-vdW": -0.98, "RPBE": -1.39, "range": "0.45 eV, 42% of their mean size (0.04 eV without RPBE)", "signs": "agree"}, "rates": {"about": "By transition-state theory, at kT/h over the highest in free energy of the top and the two sides, with no tunnelling, diffusion or count of equivalent paths. Where two fragments meet, a constant is per site, and is to be multiplied by both coverages. The adsorbate's atoms vibrate harmonically on a rigid slab, with imaginary modes and those under 50 cm⁻¹ raised to that, which understates the entropy of what is loosely bound.", "°C": [200, 300, 400], "forward": {"rev-vdW-DF2_zero_point_change_to_the_top_eV": -0.07, "rev-vdW-DF2_prefactor_over_the_top_at_300_°C_per_s": "1.5e+13", "log10_rate_constant_per_s": {"rev-vdW-DF2": [7.8, 8.8, 9.5], "r²SCAN+rVV10": [8.0, 9.0, 9.7], "optB88-vdW": [7.6, 8.6, 9.4], "RPBE": [7.5, 8.6, 9.3], "range": [0.5, 0.4, 0.4], "range_without_RPBE": [0.4, 0.4, 0.3]}}, "backward": {"rev-vdW-DF2_zero_point_change_to_the_top_eV": -0.04, "rev-vdW-DF2_prefactor_over_the_top_at_300_°C_per_s": "1.5e+12", "log10_rate_constant_per_s": {"rev-vdW-DF2": [-3.5, -0.7, 1.2], "r²SCAN+rVV10": [-3.7, -0.9, 1.0], "optB88-vdW": [-4.2, -1.3, 0.7], "RPBE": [-8.5, -4.9, -2.4], "range": [5.0, 4.2, 3.6], "range_without_RPBE": [0.7, 0.6, 0.5]}}, "from_the_gas": {"about": "Of an ideal gas that is trapped at every collision, and then either leaves or takes this step, on 15 sites a nm².", "collisions_per_site_and_s_at_10_Pa": [4900.0, 4500.0, 4100.0], "log10_chance_per_collision": {"rev-vdW-DF2": [0.0, 0.0, 0.0], "r²SCAN+rVV10": [0.0, 0.0, 0.0], "optB88-vdW": [0.0, 0.0, 0.0], "RPBE": [0.0, 0.0, 0.0], "range": [0.0, 0.0, 0.0], "range_without_RPBE": [0.0, 0.0, 0.0]}}}, "in_rev-vdW-DF2": {"apart": {"Ru(dmbd)(CO)3*": "Ru to 5 Ru; C to 2 Ru (×2); C to 1 Ru (×2); O to 1 Ru (×2)", "Ru(CO)3*": "Ru to 5 Ru; C to 1 Ru (×2); O to 1 Ru", "dmbd*": "C to 1 Ru (×3); C to 2 Ru"}, "along_the_path": {"before": {"eV_against_the_top_on_the_structures_mesh": -0.57, "parting_Ru1–C11_Å": 2.23, "bonded": "Ru to 5 Ru; C to 2 Ru (×2); C to 1 Ru (×2); O to 1 Ru (×2)"}, "top": {"eV_against_the_top_on_the_structures_mesh": 0.0, "parting_Ru1–C11_Å": 2.65, "bonded": "Ru to 5 Ru; C to 2 Ru; C to 1 Ru (×4); O to 1 Ru (×2); C to 3 Ru"}, "after": {"eV_against_the_top_on_the_structures_mesh": -0.01, "parting_Ru1–C11_Å": 2.78, "bonded": "Ru to 4 Ru; C to 2 Ru (×2); C to 1 Ru (×3); O to 1 Ru (×2); C to 3 Ru"}}, "at_the_top": {"bonds_to_the_slab_Å": {"Ru1–Ru(s)": [2.6, 2.7, 2.71, 2.81, 3.12], "C2–Ru(s)": [2.27, 2.32], "C5–Ru(s)": [2.3], "C10–Ru(s)": [2.28], "C11–Ru(s)": [2.48], "C18–Ru(s)": [2.03], "O19–Ru(s)": [2.28], "C22–Ru(s)": [2.13, 2.34, 2.52], "O23–Ru(s)": [2.24]}, "own_bonds_Å": {"C2–C5": 1.44, "C5–C6": 1.51, "C5–C10": 1.43, "C10–C11": 1.44, "C10–C14": 1.51, "Ru1–C18": 2.06, "C18–O19": 1.23, "Ru1–C20": 1.88, "C20–O21": 1.16, "Ru1–C22": 2.02, "C22–O23": 1.24}, "bader_charge_e": -1.27, "bader_charges_e": {"Ru1": 0.47, "C2": -0.25, "C5": -0.06, "C6": 0.01, "C10": -0.07, "C11": -0.21, "C14": 0.01, "C18": 0.54, "O19": -1.11, "C20": 0.9, "O21": -1.12, "C22": 0.45, "O23": -1.1}, "work_function_eV": {"clean": 4.87, "with_it": 4.55}, "d_band_centre_of_the_bonded_atoms_when_clean_eV": -1.43, "largest_move_of_a_slab_atom_Å": 0.3, "wavenumbers_cm-1": "51i 48 56 63 84 92 112 130 140 153 158 163 178 216 224 235 256 283 319 321 336 346 368 379 402 406 415 455 460 476 480 514 527 627 660 716 870 888 946 961 985 991 1003 1026 1165 1216 1294 1350 1356 1379 1398 1402 1410 1426 1427 1454 1466 1509 1948 2622 2895 2901 2940 2950 2971 3013 3018 3048 3065", "structure_Å": "Ru1 0.00 0.00 0.82; C2 3.44 -1.87 1.80; H3 4.02 -2.83 1.94; H4 2.44 -1.98 2.22; C5 4.23 -0.68 2.02; C6 5.72 -0.77 2.26; H7 5.92 -0.51 3.31; H8 6.09 -1.79 2.08; H9 6.31 -0.08 1.64; C10 3.59 0.59 2.10; C11 2.16 0.70 2.19; H12 1.61 -0.09 2.73; H13 1.82 1.70 2.48; C14 4.42 1.83 2.34; H15 5.31 1.89 1.69; H16 4.78 1.83 3.39; H17 3.82 2.74 2.18; C18 -0.15 2.05 0.94; O19 -0.61 3.03 1.51; C20 -1.23 -0.16 2.24; O21 -2.01 -0.24 3.09; C22 0.29 -1.99 0.58; O23 0.34 -3.04 1.23; Ru(s) -0.46 0.95 -1.56; Ru(s) 0.88 -1.47 -1.40; Ru(s) -1.79 -1.35 -0.70; Ru(s) 1.59 1.99 -0.11; Ru(s) 3.01 -0.34 0.11; Ru(s) 4.16 -2.82 -0.13; Ru(s) 0.29 4.37 -0.10; Ru(s) -0.44 -3.79 -0.72"}}, "notes": ["Whatever has over nine atoms other than H is in a wider cell than the rest. Each energy is taken against its own cell's clean slab."], "doubts": ["Some of these results are doubtful; see the notes after them."], "notes_on_the_results": {"doubts": ["On PET-MAD the molecule broke as it landed in 18 of 112 tries, so it probably also has a faster way to split than this one."]}, "run_times": ["a search for a fragment's poses with the learned potential PET-MAD (123 atoms): 3,363 s on 16 vCPUs (Intel Xeon).", "a search for a step's saddles with the learned potential PET-MAD, 2 runs (123 atoms): 3,641 to 5,187 s each on 16 vCPUs (AMD EPYC, Intel Xeon).", "rev-vdW-DF2 search for a saddle and its ends in our DFT code, with the learned potential PET-MAD choosing the steps, 3 runs (123 atoms): 2,175 to 3,885 s each on 16 vCPUs (AMD EPYC, Intel Xeon).", "rev-vdW-DF2 relaxation of a slab in our DFT code (100 atoms): 60 s on 16 vCPUs (AMD EPYC).", "rev-vdW-DF2 single point on a slab in our DFT code, with a search for lower electronic states, 3 runs (100 to 123 atoms): 44 to 722 s each on 16 vCPUs (AMD EPYC).", "r²SCAN+rVV10 single point on a slab in our DFT code, with a search for lower electronic states, 2 runs (100 to 123 atoms): 226 to 451 s each on 16 vCPUs (AMD EPYC).", "optB88-vdW single point on a slab in our DFT code, with a search for lower electronic states, 2 runs (100 to 123 atoms): 54 to 282 s each on 16 vCPUs (AMD EPYC, Intel Xeon).", "RPBE single point on a slab in our DFT code, with a search for lower electronic states, 2 runs (100 to 123 atoms): 59 to 91 s each on 16 vCPUs (Intel Xeon).", "searches for saddles and their ends with a learned potential, and not DFT (123 atoms): 35 s on one shared H100.", "rev-vdW-DF2 relaxation of a held top in our DFT code, with the learned potential PET-MAD choosing the steps (123 atoms): 503 s on 16 vCPUs (Intel Xeon).", "rev-vdW-DF2 force constants of an adsorbate by finite differences in our DFT code, 4 runs (123 atoms): 1,353 to 4,519 s each on 16 vCPUs (AMD EPYC, Intel Xeon)."]}